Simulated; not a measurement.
{"formula": "Mg8PdZn2", "space_group": "C2/m", "property": "optical response and colour of a metal", "method": {"name": "r²SCAN", "program": "dft", "known_error": "In our tests on 21 metals, its reflectance near 633 nm missed the measured one by 4 percentage points in the median, but by 19 to 28 in copper, TiN and AuAl₂, and in an earlier test by 38 in VN."}, "notes": ["The spectrum is that of independent particles, without local fields or spin–orbit coupling. The free electrons' damping isn't calculated, but taken as 0.1 eV. The transitions between bands are smeared by 0.1 eV, and their lifetimes, which would smooth peaks and dips, are left out.", "A reflectance is a flat surface's at normal incidence, and the colour is that of its mirror reflection in daylight. They and ε are means over polarisations. The film is free-standing and has that mean ε, and the sunlight is AM1.5G. The sphere is far smaller than the wavelength, and a value for a range is a mean over photon energy.", "The lowest plasmon is taken as the first energy at which ε₁ rises through zero with an ε₂ under 2, or under 5 if that zero is sharp. The strongest peak of energy loss can lie far higher. Over 8 eV ε₁ often grazes zero, so the plasmon can be many eV wide, and another zero could have counted. Its energy hasn't been tested against measurement."], "structure": {"cell": {"a": 15.182, "b": 4.582, "c": 6.711, "beta": 114}, "sites": [["Mg", "4i", 0.1032, 0, 0.436], ["Mg", "4i", 0.164, 0, 0.9274], ["Mg", "4i", 0.3169, 0, 0.7462], ["Mg", "4i", 0.4784, 0, 0.2213], ["Pd", "2a", 0, 0, 0], ["Zn", "4i", 0.3173, 0, 0.3283]], "relaxed_in": "r²SCAN", "starting_structure": "a calculated one from the Alexandria database"}, "values": {"unscreened_plasma_energy_of_free_electrons_eV": 6.04, "least_unscreened_plasma_energy_over_polarisations_eV": 5.66, "polarisation_of_plasmon_and_onset": "in the direction in which the crystal conducts best", "lowest_plasmon_eV": 11.48, "interband_onset_eV": null, "reflectance_percent": {"450 nm": 81, "550 nm": 80, "633 nm": 80, "650 nm": 80}, "permittivity_at_633_nm": {"ε1": -27, "ε2": 21}, "interband_ε2": {"0.5 eV": 118, "0.75 eV": 51, "1 eV": 34, "1.25 eV": 38, "1.5 eV": 43, "2 eV": 20, "3 eV": 5.9, "5 eV": 1.8}, "plasmonic_quality_−ε1/ε2_at_633_nm": 1.2, "colour_CIELAB": {"L*": 92, "a*": 0, "b*": 0, "C*": 0}, "sunlight_absorbed_by_an_opaque_piece_percent": 21, "daylight_through_a_10_nm_film_percent": 18, "width_of_hyperbolic_range_eV": 0.0, "absorption_of_a_small_sphere_in_water_um2_per_um3": {"400 to 700 nm": 9.0, "700 to 1350 nm": 2.7}, "mean_interband_ε2_from_800_to_2500_nm": 50}, "ground_state": {"method": "r²SCAN", "program": "dft", "energy_above_hull_meV_per_atom": 31, "magnetic_order": "none"}, "notes_on_the_results": {"notes": ["The free electrons' plasma energy is 6.04 eV (6.4 along b, 6.0 at 27° from c and 5.7 at 51° from a). The plasmon is given for light polarised in the direction in which the crystal conducts best. With the transitions between bands, the lowest plasmon lies at 11.48 eV, where that polarisation's ε₁ rises through zero and ε₂, with the free electrons' part, is 0.38.", "Up to 8 eV, the mean ε₂ of the transitions between bands has a local peak of 47 at 1.4 eV. For light polarised in the direction in which the crystal conducts best, the ε₂ of the transitions between bands is already over 1 at 0.3 eV, the lowest energy that is looked at, so no onset is given. A clear window, in which it stays under 1 just above the plasmon, is looked for only where the plasmon lies under 5 eV.", "The absorption of a small sphere of it in water has no strong, clear peak between 0.5 and 5 eV, but rises to 267 μm² per μm³ by 5 eV. The sphere's plasmon needs ε₁ near −3.5 and a small ε₂."]}, "run_times": {"this_property": ["r²SCAN single point with independent-particle optics (11 atoms, 320 k-points, 80-point k-mesh for the optics, 130 bands, k·p interpolation between the k-points): 41 s on 16 vCPUs (AMD EPYC)."]}}